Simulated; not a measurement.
{"formula": "C6H8AgBrN2", "space_group": "P2_1/c", "property": "band gap", "method": {"name": "HSE06, without phonons or spin–orbit coupling, but for the values that name the coupling", "program": "dft", "known_error": "In our tests on 80 compounds of Cu or Ag, HSE06 missed the measured gap by 0.35 eV on average, and was usually too narrow."}, "notes": ["Coordinates of k are in the reciprocal axes of the conventional cell."], "structure": {"cell": {"a": 6.285, "b": 7.149, "c": 17.444, "beta": 100.72}, "sites": [["Ag", "4e", 0.1026, 0.0498, 0.0832], ["C", "4e", 0.0104, 0.4956, 0.2487], ["C", "4e", 0.1252, 0.04, 0.6898], ["C", "4e", 0.2959, 0.0925, 0.8436], ["C", "4e", 0.3386, 0.1033, 0.7095], ["C", "4e", 0.4235, 0.1296, 0.7885], ["C", "4e", 0.4735, 0.1378, 0.6485], ["N", "4e", 0.092, 0.0301, 0.8246], ["N", "4e", 0.3479, 0.2185, 0.5767], ["H", "4e", 0.0486, 0.4835, 0.1296], ["H", "4e", 0.154, 0.0485, 0.2649], ["H", "4e", 0.2566, 0.1151, 0.5463], ["H", "4e", 0.3601, 0.1121, 0.9053], ["H", "4e", 0.3939, 0.7328, 0.8286], ["H", "4e", 0.4123, 0.6801, 0.692], ["H", "4e", 0.4531, -0.0042, 0.3644], ["H", "4e", 0.4565, 0.2557, 0.5425], ["Br", "4e", 0.2208, 0.765, 0.516]], "relaxed_in": "r²SCAN+rVV10", "starting_structure": "a measured one from the Crystallography Open Database"}, "values": {"band_gap_eV": 3.74, "gap_type": "direct", "valence_top_at": "zone-boundary point k = (0.5, 0, 0)", "conduction_bottom_at": "zone-boundary point k = (0.5, 0, 0)", "least_direct_gap_eV": 3.74, "band_gap_with_spin_orbit_eV": 3.72}, "ground_state": {"method": "r²SCAN+rVV10", "program": "dft", "energy_above_hull_meV_per_atom": 191, "band_gap_eV": 2.7, "magnetic_order": "none"}, "notes_on_the_results": {"notes": ["The gap with spin–orbit coupling is HSE06's, less the 0.02 eV that the coupling takes from the gap in r²SCAN on this structure.", "The remaining notes are on the crystal's structure and ground state.", "Its volume ends 6% smaller than in the measured structure from which it began. The calculation leaves out thermal and zero-point expansion."]}, "run_times": {"this_property": ["HSE06 single point with band energies (72 atoms, 18 k-points, bands at 6 k-points): 43 s on 32 vCPUs (AMD EPYC).", "r²SCAN single point, 2 runs (72 atoms): 13 s (12 k-points) and 20 s (60 k-points) on 16 vCPUs (AMD EPYC).", "r²SCAN single point with band energies, 2 runs (72 atoms, 12 k-points): 8 s (bands at 5 k-points) and 26 s (bands at 58 k-points) on 16 vCPUs (AMD EPYC).", "r²SCAN+SOC single point with band energies (72 atoms, 12 k-points, with a search for the band edges over many further k-points): 38 s on 16 vCPUs (AMD EPYC).", "Together these used 51 vCPU-minutes.", "Of these, the runs added for a study of the band edges with spin–orbit coupling (methods run: r²SCAN, r²SCAN+SOC) used 28 vCPU-minutes.", "A calculation may also rest on runs that weren't added for it."]}}